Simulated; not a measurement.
{"formula": "Sr4SbSe2Cl", "space_group": "I4/mmm", "property": "band gap", "method": {"name": "HSE06, without phonons or spin–orbit coupling, but for the values that name the coupling", "program": "dft", "known_error": "In our tests on 150 semiconductors to which it gave 1 to 4 eV, HSE06 missed the measured gap by 0.3 eV on average, and was up to about 1 eV too narrow in ionic ones."}, "notes": ["The change that spin–orbit coupling makes to the gap is from HSE06 made self-consistent with it.", "In our tests on 16 gaps under 4 eV, HSE06 with the coupling was 0.2 eV narrower than measured on average, and it can be 1 eV narrower in an ionic crystal.", "Coordinates of k are in the reciprocal axes of the conventional cell."], "values": {"band_gap_eV": 1.7, "gap_type": "indirect, but nearly direct", "valence_top_at": "zone-boundary point k = (0, 0, 1)", "conduction_bottom_at": "Γ", "least_direct_gap_eV": 1.72, "least_direct_gap_at": "zone-boundary point k = (0, 0, 1)", "band_gap_with_spin_orbit_eV": 1.55, "least_direct_gap_with_spin_orbit_eV": 1.57}, "structure": {"cell": {"a": 6.347, "c": 12.712}, "sites": [["Sr", "4c", 0, 0.5, 0], ["Sr", "4e", 0, 0, 0.2496], ["Sb", "2a", 0, 0, 0], ["Se", "4d", 0, 0.5, 0.25], ["Cl", "2b", 0, 0, 0.5]], "relaxed_in": "r²SCAN+rVV10", "starting_structure": "a calculated one from the Alexandria database"}, "ground_state": {"method": "r²SCAN+rVV10", "program": "dft", "energy_above_hull_meV_per_atom": 52, "band_gap_eV": 1.32, "band_gap_with_spin_orbit_eV": 1.19, "magnetic_order": "none"}, "run_times": {"this_property": ["HSE06 single point with band energies (8 atoms, 75 k-points, bands at 2 k-points): 16 s on 16 vCPUs (Intel Xeon).", "HSE06 single point (8 atoms, 16 k-points): 7 s on 16 vCPUs (Intel Xeon).", "HSE06+SOC single point (8 atoms, 16 k-points): 45 s on 16 vCPUs (Intel Xeon).", "Together these used 18 vCPU-minutes."]}}